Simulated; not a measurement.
{"formula": "Sr2ZnRuO5", "space_group": "Cmc2_1", "property": "magnetic ground state among collinear orders", "method": {"name": "r²SCAN", "program": "dft", "known_error": "On insulators without a U in our tests, it told rightly whether a magnet has a net moment or is an antiferromagnet in 124 of 135, missed measured ordered moments by 0.4 μB on average, and gave an order to 9 of 22 that really have none. Its competing phases and elements may have used one too. Put on one zero, their energies agreed within 0.13 meV per atom in nine of ten, but about one magnetic run in fifty ended in another state."}, "notes": ["The moments are spins alone, and a site's is that within a sphere whose radius is about 0.4 of its atom's shortest bond. That holds only a third to three quarters of a 4d or 5d ion's spin.", "A label such as O1 counts that element's sites, in the structure's order."], "caution": "Some of these results are doubtful; see the notes after them.", "structure": {"cell": {"a": 3.313, "b": 14.078, "c": 10.117}, "sites": [["Sr", "4a", 0, 0.1112, 0], ["Sr", "4a", 0, 0.1312, 0.3967], ["Zn", "4a", 0, 0.4577, 0.2346], ["Ru", "4a", 0, 0.2152, 0.6797], ["O", "4a", 0, 0.071, 0.6488], ["O", "4a", 0, 0.2823, 0.0563], ["O", "4a", 0, 0.3016, 0.3046], ["O", "4a", 0, 0.3507, 0.6919], ["O", "4a", 0, 0.4991, 0.91]], "relaxed_in": "r²SCAN", "starting_structure": "a calculated one from the Alexandria database"}, "values": {"magnetic_order": "antiferromagnetic", "kind_of_order_is_decided_in_this_method": true, "net_moment_μB_per_formula_unit": 0.0, "site_moments_μB": {"Ru": [1.06, -1.06], "O1": [0.06, -0.06], "O4": [0.23, -0.23]}, "list_of_orders": [{"order": "the ground state's order (spins opposed in all of the Ru–Ru pairs at 3.31 Å, half at 5.42 Å and half at 7.24 Å)", "energy_meV_per_magnetic_atom": -16.3}, {"order": "spins opposed in half of the Ru–Ru pairs at 3.31 Å, 3/4 at 5.42 Å and 1/4 at 7.24 Å", "energy_meV_per_magnetic_atom": -8.8}, {"order": "spins opposed in half of the Ru–Ru pairs at 3.31 Å, 1/4 at 5.42 Å and 3/4 at 7.24 Å", "energy_meV_per_magnetic_atom": -8.5}, {"order": "spins opposed in none of the Ru–Ru pairs at 3.31 Å, none at 5.42 Å and all at 7.24 Å", "energy_meV_per_magnetic_atom": -0.5}, {"order": "parallel spins", "energy_meV_per_magnetic_atom": 0}]}, "ground_state": {"method": "r²SCAN", "program": "dft", "energy_above_hull_meV_per_atom": 63}, "notes_on_the_results": {"notes": ["By their coarse meshes of k-points, the list's energies can be several meV off.", "Spins are opposed in all of the Ru–Ru pairs at 3.31 Å. The spins form (110) layers 1.4 to 1.8 Å apart, two up and two down.", "This is the lowest state found from ten collinear starts. The list's distances and energies, per Ru, are from rougher runs with fewer k-points, on the structure relaxed from parallel spins. With the two compared states relaxed and with the full k-points, this state lies 18.9 meV per Ru below parallel spins. The list leaves out further states, from +0.1 up.", "Without a U, the gap in r²SCAN of a compound with moments on an open d shell can be several times too narrow.", "The ground state leaves out spin–orbit coupling, which is strong on Ru, and can change or remove the moments, and with them the order and any gap."]}}